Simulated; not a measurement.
{"formula": "Er2Co3Si5", "space_group": "C2/c", "property": "magnetic moments under pressure", "method": {"name": "r²SCAN, from cells of slightly less and more volume with the shape and atoms relaxed, at 0 K", "program": "our DFT code", "known_error": "In our tests of r²SCAN on three strongly magnetic metals, the net moment's fall with pressure was within 12% of the measured one in two of them, but three times too small in YFe₂, and in 29 crystals whose d ln m/d ln V was 1 or more, another meta-GGA found no magnetic order in half, and typically differed by a factor of two in the rest; none of those tests used our PAW files with 4f in the core."}, "notes": ["The remaining notes are on the crystal's structure and ground state.", "Er is calculated as trivalent, with its 4f electrons held in the core, so their moment and levels are left out. Its PAW file is pslibrary's, regenerated with an added f projector that was set by agreement with VASP.", "r²SCAN can give a metal moments that are too large, or that the real one lacks, and can choose the wrong order."], "caution": "The crystal's structure or ground state is in some doubt; see the notes after the results.", "structure": {"cell": {"a": 10.621, "b": 11.304, "c": 5.443, "beta": 118.58}, "sites": [["Er", "8f", 0.2333, 0.1362, 0.2353], ["Co", "4e", 0, 0.5038, 0.25], ["Co", "8f", 0.099, 0.1384, 0.6273], ["Si", "4e", 0, 0.012, 0.25], ["Si", "4e", 0, 0.2698, 0.25], ["Si", "4e", 0, 0.7144, 0.25], ["Si", "8f", 0.163, 0.401, 0.1652]], "relaxed_in": "r²SCAN", "starting_structure": "a calculated one from the Materials Project"}, "values": {"log_moment_slope_with_log_volume": 5.32, "hydrostatic_bulk_modulus_GPa": 153}, "ground_state": {"method": "r²SCAN", "program": "our DFT code", "energy_above_hull_meV_per_atom": 0, "magnetic_order_without_4f_moments": "ferromagnetic", "kind_of_order_is_decided_in_this_method": false}, "notes_on_the_results": {"notes": ["With 2% less and more volume (steps of 0.02 in ln V), and the shape and atoms relaxed, in the same magnetic order, the pressure changes by +3.19 and −2.91 GPa, which is a bulk modulus of 153 GPa. Each 1% of volume changes a by 0.31%, b by 0.30% and c by 0.40%, and the angles too.", "The integral of the spin density's size, which is 0.10 μB per atom, changes by −9.68% when squeezed and by +11.60% when stretched, so d ln m/d ln V is 5.32. The net moment changes by −0.061 and +0.074 μB per formula unit.", "The remaining notes are on the crystal's structure and ground state.", "The crystal's relaxation began in space group Ibam with 20 atoms in the primitive cell, and didn't keep that symmetry.", "The magnetic order is undecided, since an order that lay near or below parallel spins in rougher runs has no final run on this structure."]}, "run_times": {"this_property": ["Our DFT code, r²SCAN relaxation in a fixed cell, 11 runs (40 atoms, 200 k-points, spin-polarised): from 4.0 min (3 steps) to 11 min (5 steps) on 16 vCPUs (AMD EPYC), summing to 85 min."]}}